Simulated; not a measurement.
{"material": "amorphous La₀.₇Be₀.₃O₀.₈₂N₀.₃₅ on GaSb", "family": "amorphous insulators on silicon, germanium and other cubic channels", "design": {"channel": "GaSb", "host": "La", "guest": "Be", "share": 0.3, "nitrogen": 0.3}, "what": "one periodic stack of amorphous La₀.₇Be₀.₃O₀.₈₂N₀.₃₅ and GaSb(001), with two interfaces", "formula": "Be22Ga48La51N29O67Sb40", "method": "A stack is periodic, with two abrupt interfaces on GaSb(001), and has no native oxide, interlayer, hydrogen or fixed charge. Both of the channel's faces end in Ga. The insulator has just enough extra anions to take the electrons of the faces' cut bonds. The insulator was melted and quenched between the faces by the learned potential PET-MAD, with every mass set to 25 u, under restraints that keep the channel whole, its back bonds free of anions, the anions apart and the film unpolarised. Then r²SCAN relaxed it for up to about eight steps at one k-point, with the channel's inner planes held, and lined up the two sides by the potentials at their atoms. The insulator's edges are medians over 6 cells of the glass alone, which PET-MAD quenched and r²SCAN relaxed. They are from PBE0 with 1/ε∞ of exact exchange, in one snapshot of PET-MAD's zero-point and 300 K vibrations. The channel's edges are HSE06's at r²SCAN's lattice, with the valence edge raised as spin–orbit coupling raises r²SCAN's. The code is our DFT code, but for the channel's lattice and spin–orbit shift and the glass's ε∞, which are VASP's.", "check_against_measurements": {"summary": "This method failed its check, against internal photoemission from one group on 12 channels and photoemission from seven groups on silicon. Between channels, a change in the insulator's conduction edge over the channel's valence edge was 0.68 eV off (root mean square), where 0.5 was allowed and predicting no change gives 0.70. A change of insulator was 0.69 eV off for electrons, against 0.64, and 0.87 for holes, against 0.92. Without silica, both were about twice as far off as predicting no change. Against internal photoemission, the conduction edges of insulators other than silica lay 0.5 eV too low on silicon, on average, and 0.5 eV too high on germanium. Barriers for holes were 0.7 eV too high on average, and Al₂O₃'s and HfO₂'s on silicon 0.9 to 2.3 eV too high. Nine of the alloy channels weren't compared, SiGe among them. The channel's gap, which the barrier for electrons subtracts, is unchecked, as are the density, the permittivity and the bonds.", "properties": {}}, "caveats": ["The potential feels no long-range field, and it sets where the ions near the interface end up, and so the interface's dipole. Melting eight pairs again in r²SCAN moved their mean barriers by up to 0.7 eV, and the standard errors leave that out.", "A stack has a gap if r²SCAN gives it over 0.3 eV at its one k-point. The others are averaged in, and the mean is unsound if they are the majority.", "By our own rule, a cell is partly crystallised if its cations' strongest Bragg peak is over half a perfect crystal's. Glassy ones have 0.15 to 0.4 of it, and some lie between.", "The hybrid's gaps of these glasses can miss those of real films by about 2 eV either way. Silica's is 9.9 eV against a measured 8.9 (Afanas'ev and Stesmans, 2000)."], "this_stack": {"electron_barrier_ev": 1.523, "hole_barrier_ev": 1.379, "r2scan_gap_at_one_k_point_ev": 1.065}, "mean_of_all_stacks": {"electron_barrier_ev": 1.613, "hole_barrier_ev": 1.289, "percent_with_a_gap": 60.0}, "partly_crystallised": false, "strongest_bragg_peak_of_the_cations": 0.138, "mean_atom_of_the_channel_faces": {"bonds_to_insulator_anions": 2.0, "bonds_to_insulator_cations": 0.125, "bonds_along_the_face": 0.0, "share_with_under_four_bonds": 0.0}, "largest_force_left_ev_angstrom": 0.056, "quench_ps": 13.8, "structure_from_learned_potential": {"lattice_angstrom": [[12.272, 0.0, 0.0], [0.0, 12.272, 0.0], [0.0, 0.0, 35.147]], "sites_fractional": [["Ga", 0.9721, 0.9522, 0.4444], ["Ga", 0.2788, 0.2722, 0.4449], ["Ga", 0.0452, 0.5007, 0.4382], ["Ga", 0.2177, 0.7138, 0.4264], ["Ga", 0.5291, 0.0259, 0.4426], ["Ga", 0.7288, 0.1962, 0.4366], ["Ga", 0.4905, 0.4791, 0.4439], ["Ga", 0.782, 0.7494, 0.4343], ["Sb", 0.1376, 0.3608, 0.3926], ["Sb", 0.3793, 0.123, 0.3967], ["Sb", 0.107, 0.865, 0.3907], ["Sb", 0.382, 0.6119, 0.3921], ["Sb", 0.6283, 0.366, 0.3971], ["Sb", 0.8782, 0.1024, 0.395], ["Sb", 0.628, 0.8685, 0.3969], ["Sb", 0.8885, 0.6062, 0.3938], ["Ga", 0.9968, 0.2441, 0.3503], ["Ga", 0.2483, 0.9982, 0.3512], ["Ga", 0.9911, 0.742, 0.3468], ["Ga", 0.2502, 0.4961, 0.3484], ["Ga", 0.4994, 0.2494, 0.3509], ["Ga", 0.7461, 0.9928, 0.3493], ["Ga", 0.4997, 0.7488, 0.3499], ["Ga", 0.7456, 0.4929, 0.3506], ["Sb", 0.125, 0.125, 0.3055], ["Sb", 0.375, 0.375, 0.3055], ["Sb", 0.125, 0.625, 0.3055], ["Sb", 0.375, 0.875, 0.3055], ["Sb", 0.625, 0.125, 0.3055], ["Sb", 0.875, 0.375, 0.3055], ["Sb", 0.625, 0.625, 0.3055], ["Sb", 0.875, 0.875, 0.3055], ["Ga", 0.0, 0.0, 0.2619], ["Ga", 0.25, 0.25, 0.2619], ["Ga", 0.0, 0.5, 0.2619], ["Ga", 0.25, 0.75, 0.2619], ["Ga", 0.5, 0.0, 0.2619], ["Ga", 0.75, 0.25, 0.2619], ["Ga", 0.5, 0.5, 0.2619], ["Ga", 0.75, 0.75, 0.2619], ["Sb", 0.125, 0.375, 0.2182], ["Sb", 0.375, 0.125, 0.2182], ["Sb", 0.125, 0.875, 0.2182], ["Sb", 0.375, 0.625, 0.2182], ["Sb", 0.625, 0.375, 0.2182], ["Sb", 0.875, 0.125, 0.2182], ["Sb", 0.625, 0.875, 0.2182], ["Sb", 0.875, 0.625, 0.2182], ["Ga", 0.0, 0.25, 0.1746], ["Ga", 0.25, 0.0, 0.1746], ["Ga", 0.0, 0.75, 0.1746], ["Ga", 0.25, 0.5, 0.1746], ["Ga", 0.5, 0.25, 0.1746], ["Ga", 0.75, 0.0, 0.1746], ["Ga", 0.5, 0.75, 0.1746], ["Ga", 0.75, 0.5, 0.1746], ["Sb", 0.125, 0.125, 0.1309], ["Sb", 0.375, 0.375, 0.1309], ["Sb", 0.125, 0.625, 0.1309], ["Sb", 0.375, 0.875, 0.1309], ["Sb", 0.625, 0.125, 0.1309], ["Sb", 0.875, 0.375, 0.1309], ["Sb", 0.625, 0.625, 0.1309], ["Sb", 0.875, 0.875, 0.1309], ["Ga", 0.9989, 0.004, 0.0851], ["Ga", 0.2522, 0.2467, 0.0873], ["Ga", 0.9972, 0.5064, 0.0876], ["Ga", 0.2474, 0.7498, 0.085], ["Ga", 0.5035, 0.0004, 0.0876], ["Ga", 0.749, 0.2489, 0.0867], ["Ga", 0.4997, 0.5037, 0.0862], ["Ga", 0.7484, 0.7512, 0.0873], ["Sb", 0.1345, 0.3872, 0.0468], ["Sb", 0.3869, 0.1279, 0.0432], ["Sb", 0.1341, 0.8875, 0.0398], ["Sb", 0.3788, 0.6292, 0.0393], ["Sb", 0.629, 0.3795, 0.0434], ["Sb", 0.8642, 0.1239, 0.0395], ["Sb", 0.6251, 0.8754, 0.0435], ["Sb", 0.874, 0.6342, 0.0413], ["Ga", 0.974, 0.2923, 0.0088], ["Ga", 0.3142, 0.9797, 0.9945], ["Ga", 0.9671, 0.8014, 0.9999], ["Ga", 0.2854, 0.4794, 0.996], ["Ga", 0.4957, 0.2707, 0.9986], ["Ga", 0.7535, 0.9675, 0.9917], ["Ga", 0.4826, 0.7789, 0.9968], ["Ga", 0.7731, 0.474, 0.9982], ["O", 0.2405, 0.0728, 0.9594], ["La", 0.9232, 0.8842, 0.6584], ["Be", 0.7363, 0.1821, 0.7321], ["O", 0.3954, 0.866, 0.869], ["La", 0.2492, 0.6806, 0.6467], ["Be", 0.4783, 0.1201, 0.5882], ["N", 0.785, 0.8213, 0.5447], ["O", 0.6605, 0.2276, 0.6997], ["O", 0.2098, 0.2636, 0.7951], ["La", 0.4871, 0.1805, 0.7321], ["O", 0.7526, 0.6873, 0.4833], ["La", 0.4757, 0.8995, 0.6255], ["N", 0.5509, 0.5569, 0.4859], ["N", 0.8702, 0.8899, 0.9692], ["La", 0.0433, 0.0328, 0.9608], ["Be", 0.647, 0.144, 0.944], ["O", 0.9027, 0.4649, 0.7126], ["O", 0.666, 0.5695, 0.8582], ["N", 0.443, 0.439, 0.5452], ["La", 0.9585, 0.7513, 0.7552], ["La", 0.8065, 0.0019, 0.8907], ["La", 0.5427, 0.8761, 0.9177], ["La", 0.6985, 0.694, 0.6559], ["La", 0.1889, 0.6172, 0.8145], ["O", 0.329, 0.6078, 0.7709], ["O", 0.1425, 0.6045, 0.4582], ["O", 0.8967, 0.4533, 0.6219], ["O", 0.3785, 0.3594, 0.9837], ["O", 0.0504, 0.9105, 0.7137], ["La", 0.0298, 0.5364, 0.963], ["O", 0.637, 0.8026, 0.5969], ["Be", 0.1443, 0.8252, 0.7021], ["O", 0.9441, 0.5995, 0.9021], ["La", 0.2881, 0.0164, 0.8954], ["La", 0.9002, 0.2715, 0.9221], ["Be", 0.3804, 0.1512, 0.6574], ["O", 0.5784, 0.6453, 0.7647], ["La", 0.2825, 0.4753, 0.5119], ["N", 0.9828, 0.1041, 0.8998], ["O", 0.8582, 0.2239, 0.7254], ["La", 0.6373, 0.3827, 0.9044], ["O", 0.6171, 0.9181, 0.8013], ["O", 0.9448, 0.2039, 0.8027], ["N", 0.6359, 0.3419, 0.5119], ["N", 0.4139, 0.2151, 0.565], ["La", 0.5054, 0.5067, 0.8074], ["N", 0.5161, 0.5321, 0.9166], ["La", 0.6216, 0.9753, 0.5251], ["La", 0.4233, 0.7113, 0.7272], ["La", 0.0883, 0.2052, 0.8455], ["O", 0.1219, 0.9287, 0.9138], ["O", 0.0876, 0.7169, 0.6897], ["O", 0.8523, 0.4332, 0.5451], ["O", 0.6874, 0.5193, 0.6827], ["N", 0.8915, 0.3935, 0.9786], ["O", 0.5705, 0.7642, 0.523], ["O", 0.2327, 0.8715, 0.5429], ["La", 0.0304, 0.2217, 0.4859], ["O", 0.8204, 0.3637, 0.8714], ["La", 0.6874, 0.7518, 0.8292], ["Be", 0.7539, 0.8661, 0.5875], ["O", 0.0504, 0.0188, 0.4822], ["O", 0.1376, 0.1188, 0.7439], ["O", 0.05, 0.5948, 0.5462], ["La", 0.2274, 0.1742, 0.5704], ["Be", 0.5138, 0.2524, 0.6429], ["La", 0.7502, 0.5586, 0.7461], ["O", 0.722, 0.077, 0.8411], ["N", 0.629, 0.1224, 0.4689], ["O", 0.0439, 0.7502, 0.8197], ["O", 0.2563, 0.2331, 0.8875], ["La", 0.5137, 0.4372, 0.6908], ["Be", 0.6404, 0.6427, 0.507], ["O", 0.1505, 0.3806, 0.7103], ["O", 0.5007, 0.0052, 0.5699], ["N", 0.2539, 0.6821, 0.8726], ["Be", 0.6647, 0.748, 0.5555], ["N", 0.8901, 0.8958, 0.7868], ["O", 0.5802, 0.7203, 0.9578], ["N", 0.3685, 0.7611, 0.5999], ["O", 0.5763, 0.821, 0.6806], ["Be", 0.0509, 0.9943, 0.8791], ["La", 0.9428, 0.0546, 0.7546], ["O", 0.0292, 0.025, 0.6317], ["N", 0.8017, 0.7321, 0.7123], ["O", 0.0402, 0.2292, 0.5526], ["N", 0.3792, 0.382, 0.4628], ["La", 0.2613, 0.987, 0.4867], ["O", 0.3168, 0.6701, 0.5307], ["La", 0.0781, 0.7572, 0.8928], ["Be", 0.7134, 0.2184, 0.506], ["La", 0.278, 0.4181, 0.7572], ["La", 0.2472, 0.375, 0.6544], ["La", 0.98, 0.5736, 0.6663], ["O", 0.8088, 0.2098, 0.6217], ["O", 0.0221, 0.7222, 0.9585], ["La", 0.1305, 0.7375, 0.5117], ["N", 0.7147, 0.8167, 0.8911], ["O", 0.1493, 0.0355, 0.8497], ["O", 0.4364, 0.9003, 0.7433], ["Be", 0.8097, 0.7946, 0.5019], ["O", 0.9651, 0.9019, 0.8645], ["O", 0.8748, 0.7036, 0.6279], ["O", 0.0529, 0.2291, 0.9666], ["La", 0.7027, 0.3355, 0.5769], ["N", 0.2709, 0.8502, 0.6923], ["Be", 0.3595, 0.9378, 0.7101], ["La", 0.695, 0.082, 0.6517], ["N", 0.2591, 0.8089, 0.4653], ["N", 0.4625, 0.3685, 0.7583], ["La", 0.4298, 0.9579, 0.8075], ["La", 0.388, 0.2521, 0.834], ["O", 0.2536, 0.1717, 0.6368], ["La", 0.8011, 0.7109, 0.9349], ["O", 0.3663, 0.0548, 0.6912], ["O", 0.3338, 0.4573, 0.8339], ["Be", 0.382, 0.3427, 0.5683], ["O", 0.4805, 0.6753, 0.8575], ["La", 0.7483, 0.2532, 0.8169], ["La", 0.9887, 0.3488, 0.7564], ["N", 0.2047, 0.4752, 0.9497], ["Be", 0.56, 0.6011, 0.8805], ["La", 0.2358, 0.2665, 0.9517], ["Be", 0.5878, 0.594, 0.948], ["La", 0.1679, 0.0507, 0.6818], ["La", 0.8864, 0.5211, 0.8404], ["La", 0.9037, 0.0913, 0.5827], ["O", 0.5561, 0.2276, 0.953], ["N", 0.4069, 0.8867, 0.9681], ["N", 0.7979, 0.9612, 0.6134], ["O", 0.8736, 0.846, 0.4655], ["O", 0.8045, 0.9887, 0.6994], ["Be", 0.5509, 0.4494, 0.5161], ["O", 0.3527, 0.1194, 0.7784], ["O", 0.7342, 0.1544, 0.5441], ["O", 0.5655, 0.3389, 0.8457], ["Be", 0.9635, 0.8567, 0.8235], ["N", 0.365, 0.5585, 0.6796], ["La", 0.0322, 0.4224, 0.5752], ["O", 0.8257, 0.6542, 0.7977], ["Be", 0.6793, 0.0335, 0.8028], ["O", 0.1325, 0.5211, 0.6305], ["O", 0.8157, 0.2503, 0.478], ["N", 0.6803, 0.1128, 0.7659], ["O", 0.9902, 0.4148, 0.4765], ["N", 0.5052, 0.1203, 0.6336], ["Be", 0.3717, 0.7416, 0.8663], ["N", 0.2295, 0.2075, 0.4918], ["O", 0.74, 0.1907, 0.9197], ["O", 0.6616, 0.0163, 0.9501], ["Be", 0.2304, 0.1576, 0.7704], ["La", 0.3325, 0.5218, 0.8983], ["O", 0.4301, 0.0838, 0.8561], ["O", 0.6007, 0.342, 0.6332], ["La", 0.8571, 0.6274, 0.5673], ["La", 0.4819, 0.6194, 0.5695], ["N", 0.4581, 0.956, 0.4835], ["O", 0.7052, 0.5409, 0.9555], ["N", 0.4157, 0.2807, 0.6744], ["La", 0.4703, 0.2353, 0.501], ["N", 0.6729, 0.6055, 0.5541], ["La", 0.6869, 0.8839, 0.7348], ["La", 0.4433, 0.761, 0.4739], ["O", 0.8163, 0.4145, 0.7878], ["La", 0.7954, 0.348, 0.6715], ["Be", 0.3102, 0.7823, 0.5599], ["O", 0.0568, 0.4805, 0.805], ["La", 0.7898, 0.4429, 0.485], ["O", 0.2495, 0.3654, 0.5743]]}, "structure_after_r2scan": {"lattice_angstrom": [[12.272, 0.0, 0.0], [0.0, 12.272, 0.0], [0.0, 0.0, 35.147]], "sites_fractional": [["Ga", 0.9698, 0.9577, 0.4431], ["Ga", 0.276, 0.2768, 0.4438], ["Ga", 0.044, 0.5059, 0.4386], ["Ga", 0.2178, 0.719, 0.4257], ["Ga", 0.5256, 0.0312, 0.4416], ["Ga", 0.7272, 0.2035, 0.4351], ["Ga", 0.4888, 0.4847, 0.4423], ["Ga", 0.7812, 0.7527, 0.4339], ["Sb", 0.1359, 0.3652, 0.3926], ["Sb", 0.3784, 0.1274, 0.3955], ["Sb", 0.1054, 0.8662, 0.3902], ["Sb", 0.3799, 0.6148, 0.3913], ["Sb", 0.6264, 0.369, 0.3961], ["Sb", 0.8755, 0.106, 0.3942], ["Sb", 0.6285, 0.8714, 0.397], ["Sb", 0.8881, 0.6095, 0.3938], ["Ga", 0.9974, 0.2451, 0.3505], ["Ga", 0.2486, 0.9994, 0.3515], ["Ga", 0.9914, 0.7427, 0.3464], ["Ga", 0.25, 0.4966, 0.3481], ["Ga", 0.4998, 0.2507, 0.35], ["Ga", 0.7465, 0.9935, 0.3489], ["Ga", 0.5013, 0.7504, 0.35], ["Ga", 0.7462, 0.4936, 0.3504], ["Sb", 0.125, 0.125, 0.3055], ["Sb", 0.375, 0.375, 0.3055], ["Sb", 0.125, 0.625, 0.3055], ["Sb", 0.375, 0.875, 0.3055], ["Sb", 0.625, 0.125, 0.3055], ["Sb", 0.875, 0.375, 0.3055], ["Sb", 0.625, 0.625, 0.3055], ["Sb", 0.875, 0.875, 0.3055], ["Ga", 0.0, 0.0, 0.2619], ["Ga", 0.25, 0.25, 0.2619], ["Ga", 0.0, 0.5, 0.2619], ["Ga", 0.25, 0.75, 0.2619], ["Ga", 0.5, 0.0, 0.2619], ["Ga", 0.75, 0.25, 0.2619], ["Ga", 0.5, 0.5, 0.2619], ["Ga", 0.75, 0.75, 0.2619], ["Sb", 0.125, 0.375, 0.2182], ["Sb", 0.375, 0.125, 0.2182], ["Sb", 0.125, 0.875, 0.2182], ["Sb", 0.375, 0.625, 0.2182], ["Sb", 0.625, 0.375, 0.2182], ["Sb", 0.875, 0.125, 0.2182], ["Sb", 0.625, 0.875, 0.2182], ["Sb", 0.875, 0.625, 0.2182], ["Ga", 0.0, 0.25, 0.1746], ["Ga", 0.25, 0.0, 0.1746], ["Ga", 0.0, 0.75, 0.1746], ["Ga", 0.25, 0.5, 0.1746], ["Ga", 0.5, 0.25, 0.1746], ["Ga", 0.75, 0.0, 0.1746], ["Ga", 0.5, 0.75, 0.1746], ["Ga", 0.75, 0.5, 0.1746], ["Sb", 0.125, 0.125, 0.1309], ["Sb", 0.375, 0.375, 0.1309], ["Sb", 0.125, 0.625, 0.1309], ["Sb", 0.375, 0.875, 0.1309], ["Sb", 0.625, 0.125, 0.1309], ["Sb", 0.875, 0.375, 0.1309], ["Sb", 0.625, 0.625, 0.1309], ["Sb", 0.875, 0.875, 0.1309], ["Ga", 0.9979, 0.0064, 0.0849], ["Ga", 0.2519, 0.2463, 0.0877], ["Ga", 0.9952, 0.5097, 0.0879], ["Ga", 0.2457, 0.7514, 0.0852], ["Ga", 0.5012, 0.0026, 0.088], ["Ga", 0.746, 0.2515, 0.0872], ["Ga", 0.4976, 0.5057, 0.0864], ["Ga", 0.7448, 0.7541, 0.0879], ["Sb", 0.1309, 0.3861, 0.0485], ["Sb", 0.3831, 0.1271, 0.0433], ["Sb", 0.1322, 0.8892, 0.04], ["Sb", 0.376, 0.6309, 0.0398], ["Sb", 0.6264, 0.382, 0.0439], ["Sb", 0.8613, 0.1276, 0.0402], ["Sb", 0.622, 0.878, 0.0442], ["Sb", 0.8708, 0.6378, 0.0426], ["Ga", 0.971, 0.2968, 0.0096], ["Ga", 0.3058, 0.9799, 0.9944], ["Ga", 0.9634, 0.8051, 0.0011], ["Ga", 0.2761, 0.4809, 0.9985], ["Ga", 0.4883, 0.2749, 0.0004], ["Ga", 0.7488, 0.9739, 0.9927], ["Ga", 0.4789, 0.7823, 0.9981], ["Ga", 0.7702, 0.4802, 0.9997], ["O", 0.2352, 0.0763, 0.9599], ["La", 0.9148, 0.8907, 0.66], ["Be", 0.7239, 0.1874, 0.731], ["O", 0.3803, 0.8791, 0.8667], ["La", 0.2436, 0.695, 0.6455], ["Be", 0.4742, 0.133, 0.5877], ["N", 0.7813, 0.8294, 0.5439], ["O", 0.648, 0.2305, 0.6985], ["O", 0.1928, 0.2808, 0.7944], ["La", 0.4748, 0.1915, 0.7314], ["O", 0.7526, 0.6912, 0.483], ["La", 0.4727, 0.9106, 0.6229], ["N", 0.5491, 0.5633, 0.484], ["N", 0.865, 0.8942, 0.9709], ["La", 0.0343, 0.0399, 0.961], ["Be", 0.6375, 0.1487, 0.9466], ["O", 0.8923, 0.4748, 0.7129], ["O", 0.6525, 0.5798, 0.8568], ["N", 0.4412, 0.4479, 0.5439], ["La", 0.9471, 0.7634, 0.7559], ["La", 0.7932, 0.0116, 0.8913], ["La", 0.5313, 0.8744, 0.9175], ["La", 0.6901, 0.7079, 0.6565], ["La", 0.1754, 0.618, 0.8172], ["O", 0.3118, 0.6189, 0.7714], ["O", 0.1447, 0.6085, 0.4575], ["O", 0.8961, 0.4559, 0.6225], ["O", 0.3716, 0.364, 0.9864], ["O", 0.0433, 0.922, 0.7146], ["La", 0.0225, 0.5426, 0.9614], ["O", 0.633, 0.8105, 0.595], ["Be", 0.1352, 0.8365, 0.7017], ["O", 0.9372, 0.6039, 0.9021], ["La", 0.2747, 0.0275, 0.8937], ["La", 0.8906, 0.2799, 0.9227], ["Be", 0.3688, 0.1632, 0.6565], ["O", 0.5666, 0.6574, 0.7669], ["La", 0.283, 0.482, 0.5086], ["N", 0.9694, 0.1125, 0.9012], ["O", 0.8433, 0.2362, 0.7262], ["La", 0.625, 0.3832, 0.9049], ["O", 0.6056, 0.9286, 0.8028], ["O", 0.931, 0.2144, 0.8026], ["N", 0.6348, 0.3495, 0.5108], ["N", 0.4109, 0.2249, 0.5633], ["La", 0.4938, 0.5174, 0.8089], ["N", 0.5126, 0.537, 0.918], ["La", 0.6255, 0.9863, 0.5232], ["La", 0.4095, 0.7224, 0.7287], ["La", 0.0729, 0.2176, 0.8456], ["O", 0.1101, 0.9393, 0.9133], ["O", 0.0767, 0.7314, 0.6875], ["O", 0.8456, 0.4408, 0.5451], ["O", 0.6787, 0.5304, 0.6825], ["N", 0.8877, 0.3985, 0.9805], ["O", 0.5703, 0.7718, 0.5204], ["O", 0.2262, 0.8797, 0.5421], ["La", 0.0236, 0.2276, 0.4858], ["O", 0.8061, 0.3685, 0.8716], ["La", 0.6766, 0.7612, 0.8288], ["Be", 0.7493, 0.8742, 0.5866], ["O", 0.0463, 0.0277, 0.4803], ["O", 0.121, 0.1401, 0.7424], ["O", 0.0363, 0.6089, 0.545], ["La", 0.2236, 0.1836, 0.568], ["Be", 0.5047, 0.2633, 0.6434], ["La", 0.7395, 0.57, 0.7461], ["O", 0.7096, 0.0887, 0.8417], ["N", 0.6271, 0.1287, 0.4668], ["O", 0.0333, 0.7595, 0.821], ["O", 0.2426, 0.2401, 0.888], ["La", 0.504, 0.4509, 0.6901], ["Be", 0.6359, 0.6504, 0.5055], ["O", 0.1398, 0.3999, 0.7077], ["O", 0.5108, 0.0225, 0.5694], ["N", 0.2415, 0.6933, 0.8738], ["Be", 0.6609, 0.7575, 0.5535], ["N", 0.8818, 0.9065, 0.7875], ["O", 0.5761, 0.7229, 0.9596], ["N", 0.364, 0.7733, 0.5986], ["O", 0.5776, 0.8501, 0.6777], ["Be", 0.0366, 0.0044, 0.8795], ["La", 0.9305, 0.0655, 0.754], ["O", 0.0218, 0.0334, 0.6331], ["N", 0.7891, 0.7463, 0.7134], ["O", 0.0354, 0.2371, 0.5522], ["N", 0.3787, 0.3856, 0.4609], ["La", 0.2573, 0.9952, 0.4863], ["O", 0.3133, 0.6807, 0.5294], ["La", 0.0663, 0.767, 0.893], ["Be", 0.7129, 0.2294, 0.5048], ["La", 0.268, 0.4302, 0.7545], ["La", 0.2365, 0.3818, 0.6516], ["La", 0.9782, 0.5773, 0.6664], ["O", 0.7976, 0.2163, 0.622], ["O", 0.0176, 0.7287, 0.9595], ["La", 0.1255, 0.7438, 0.5105], ["N", 0.7048, 0.8239, 0.8926], ["O", 0.1311, 0.0478, 0.8493], ["O", 0.4328, 0.916, 0.7418], ["Be", 0.8078, 0.7999, 0.5013], ["O", 0.9513, 0.9118, 0.8653], ["O", 0.868, 0.7103, 0.6294], ["O", 0.0479, 0.2351, 0.9674], ["La", 0.6955, 0.3416, 0.5762], ["N", 0.2627, 0.8612, 0.6931], ["Be", 0.3519, 0.9503, 0.7092], ["La", 0.6821, 0.0852, 0.6506], ["N", 0.2557, 0.8188, 0.4637], ["N", 0.4516, 0.3832, 0.7583], ["La", 0.4193, 0.9736, 0.8065], ["La", 0.3713, 0.2665, 0.8338], ["O", 0.2446, 0.1828, 0.6354], ["La", 0.7917, 0.7199, 0.9365], ["O", 0.3538, 0.0686, 0.6912], ["O", 0.3217, 0.4713, 0.8369], ["Be", 0.3779, 0.3522, 0.5665], ["O", 0.4705, 0.6906, 0.8636], ["La", 0.7354, 0.2633, 0.8149], ["La", 0.9785, 0.3587, 0.7565], ["N", 0.1987, 0.4804, 0.9513], ["Be", 0.5529, 0.6102, 0.8823], ["La", 0.2311, 0.2716, 0.9524], ["Be", 0.5847, 0.5964, 0.9499], ["La", 0.1579, 0.0628, 0.6818], ["La", 0.8703, 0.529, 0.8409], ["La", 0.9009, 0.0998, 0.5849], ["O", 0.5447, 0.2313, 0.9544], ["N", 0.3995, 0.8854, 0.9691], ["N", 0.7927, 0.9676, 0.6136], ["O", 0.8709, 0.8515, 0.4647], ["O", 0.7978, 0.0028, 0.7001], ["Be", 0.5494, 0.4575, 0.5149], ["O", 0.3358, 0.1351, 0.7773], ["O", 0.7318, 0.163, 0.5422], ["O", 0.55, 0.3485, 0.8462], ["Be", 0.9543, 0.8661, 0.8244], ["N", 0.3659, 0.5817, 0.6791], ["La", 0.0264, 0.4333, 0.5728], ["O", 0.8139, 0.665, 0.7982], ["Be", 0.668, 0.0429, 0.8037], ["O", 0.1301, 0.5318, 0.6285], ["O", 0.8135, 0.2589, 0.4764], ["N", 0.6689, 0.1188, 0.7656], ["O", 0.9915, 0.423, 0.478], ["N", 0.4905, 0.1326, 0.6336], ["Be", 0.3585, 0.7547, 0.8668], ["N", 0.2256, 0.2152, 0.4909], ["O", 0.7311, 0.1985, 0.9233], ["O", 0.6538, 0.0215, 0.9523], ["Be", 0.214, 0.1749, 0.7696], ["La", 0.3266, 0.5385, 0.9017], ["O", 0.4156, 0.0983, 0.8547], ["O", 0.5918, 0.3521, 0.6332], ["La", 0.8486, 0.6369, 0.5683], ["La", 0.4779, 0.6286, 0.5689], ["N", 0.4526, 0.9671, 0.4831], ["O", 0.7013, 0.5446, 0.9574], ["N", 0.4036, 0.2941, 0.6743], ["La", 0.47, 0.2392, 0.4995], ["N", 0.6661, 0.6139, 0.5528], ["La", 0.6729, 0.9015, 0.735], ["La", 0.4396, 0.7702, 0.4732], ["O", 0.8004, 0.4261, 0.7878], ["La", 0.7844, 0.3563, 0.6715], ["Be", 0.3042, 0.7905, 0.5585], ["O", 0.0381, 0.4861, 0.8068], ["La", 0.7863, 0.4532, 0.4847], ["O", 0.2455, 0.3738, 0.5724]]}, "definitions": "The barrier for holes is the channel's valence edge less the insulator's, and that for electrons is the insulator's conduction edge less the channel's. By our own rule, the glass's valence edge passes over one filled level for every 20 anions, which in oxides usually puts it 0.2 to 0.7 eV under the highest, and with nitrogen can put it further. Its conduction edge passes over up to as many empty levels that are spread over fewer than ten atoms.", "run_times": ["r²SCAN and HSE06 on the channel's crystal in our DFT code (8 atoms): 64 s on 16 vCPUs (AMD EPYC).", "melt, quench and vibrations of the glass with PET-MAD, 6 runs (102 atoms): 1,011 to 2,398 s each on 4 vCPUs (AMD EPYC, Intel Xeon).", "r²SCAN relaxation of the glass in our DFT code, 6 runs (102 atoms): 305 to 897 s each on 16 vCPUs (Intel Xeon).", "levels of the glass in our DFT code, once with HSE06 and twice with dielectric-dependent PBE0, 6 runs (102 atoms): 375 to 579 s each on 16 vCPUs (Intel Xeon).", "melt and quench of the insulator on the channel with PET-MAD, 10 runs (257 atoms): 570 to 1,571 s each on 16 vCPUs (AMD EPYC).", "r²SCAN relaxation of the stack in our DFT code, 10 runs (257 atoms): 537 to 1,566 s each on 16 vCPUs (AMD EPYC, Intel Xeon)."]}